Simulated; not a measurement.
{"formula": "GdPt", "space_group": "Pnma", "property": "relaxed structure and ground state", "method": {"name": "r²SCAN", "program": "VASP 6.6.1", "in_general": "The crystal is relaxed with density functional theory in VASP, a plane-wave PAW code, using r²SCAN, a meta-GGA functional, with spin. DFT starts from a learned potential's guess (PET-MAD or PET-OMat) where that lies near the starting structure, and from the starting structure too where the guess goes far. A few collinear magnetic orders are tried wherever a moment survives, and the relaxation keeps the starting symmetry unless such an order lowers it. All this is at 0 K, for perfectly ordered crystals, without zero-point energy, spin–orbit coupling, a Hubbard U or long-range dispersion forces. VASP gives the energies, forces and stresses, and our own optimiser moves the atoms and the cell, with the stress corrected for the finite cutoff."}, "values": {"volume_Å3_per_atom": 22.59, "density_g_per_cm3": 12.95, "formation_energy_eV_per_atom": -1.286, "cohesive_energy_eV_per_atom": 6.12, "band_gap_eV": 0.0, "magnetic_order": "ferromagnetic", "net_spin_moment_μB_per_formula_unit": 7.26, "largest_atomic_spin_moment_μB": 7.07}, "structure": {"cell": {"a": 7.17, "b": 4.497, "c": 5.604}, "sites": [["Gd", "4c", 0.1824, 0.25, 0.1409], ["Pt", "4c", 0.0443, 0.25, 0.6548]], "relaxed_in": "r²SCAN", "starting_structure": "a measured one from the Crystallography Open Database", "before_relaxation": {"space_group": "Pnma", "cell": {"a": 7.164, "b": 4.458, "c": 5.574}, "sites": [["Gd", "4c", 0.185, 0.25, 0.144], ["Pt", "4c", 0.04, 0.25, 0.653]]}}, "measured": ["Measured at an unlisted temperature: a = 7.164 Å, b = 4.458 Å and c = 5.574 Å (Acta Crystallographica 14, 946, 1961; COD 2310168). The relaxed volume is 1.5% larger. In the measured cell, the relaxed fractional coordinates put every atom within 0.04 Å of its measured place."], "notes_on_the_results": {"notes": ["Relaxed GdPt: space group Pnma, 8 atoms in the primitive cell, 22.59 Å³ per atom, 12.95 g/cm³", "Neighbours: Gd has 7 Pt at 2.90 to 3.08 Å and 8 Gd (4 at 3.72 and 4 at 3.79 Å). Pt has 7 Gd at 2.90 to 3.08 Å and 2 Pt at 2.91 Å.", "Formation energy: −1.286 eV per atom, from ferromagnetic hcp Gd (space group P6_3/mmc) and fcc Pt (space group Fm-3m).", "Cohesive energy: 6.12 eV per atom, from free atoms. The elements' own are Gd 4.02, Pt 5.65. These all leave out spin–orbit coupling, which usually lowers a free atom's energy more than a bound one's, and so would probably lower the crystal's cohesive energy.", "Magnetism: ferromagnetic, with a net moment of 7.26 μB per formula unit (μ₀M = 1.873 T). The moments within atomic spheres, whose radii are about 0.4 of each atom's shortest bond and so grow with it, are Gd 7.07, Pt −0.05 μB.", "This is the lowest state found from 12 collinear starts. On the structure relaxed from parallel spins, rougher runs with fewer k-points give the states these energies in meV per Gd, by the share of Gd–Gd pairs that are opposed: parallel, 0; half at 3.72 Å, half at 3.79 Å and none at 5.60 Å, +4.2; half at 3.72 Å, 3/4 at 3.79 Å and none at 5.60 Å, +5.6; half at 3.72 Å, 3/4 at 3.79 Å and all at 5.60 Å, +6.7; all at 3.72 Å, half at 3.79 Å and none at 5.60 Å, +13.7. With each relaxed and with the full k-points, the best other state lies 8.1 meV per Gd higher. The list leaves out further states, from +12.3 up.", "Band gap (r²SCAN): none, so it is a metal. The density of states at the Fermi level, averaged over about 0.1 eV, is 0.54 per eV per atom. Its spin polarisation is 10%, in favour of the majority spin."]}, "run_times": {"this_calculation": ["VASP, r²SCAN single point, 8 runs (8 atoms, spin-polarised, light settings): from 2.5 min (36 k-points) to 10 min (160 k-points) on 4 vCPUs (Intel Xeon), summing to 55 min.", "VASP, r²SCAN single point, 10 runs (spin-polarised): from 2.5 min (8 atoms, 120 k-points, light settings) to 35 min (16 atoms, 72 k-points, light settings) on 16 vCPUs, summing to 2.7 h.", "VASP, r²SCAN single point (16 atoms, 120 k-points, spin-polarised): 47 min on 32 vCPUs (Intel Xeon).", "The learned potential PET-OMat, finite-difference Hessian to precondition DFT's relaxation, 2 runs: 11 s (16 atoms) and 12 s (8 atoms) on 4 vCPUs.", "VASP, r²SCAN relaxation (8 atoms, 120 k-points, spin-polarised, 2 steps): 9.9 min on 16 vCPUs (AMD EPYC).", "VASP, r²SCAN relaxation (16 atoms, 120 k-points, spin-polarised, 2 steps): 41 min on 32 vCPUs (AMD EPYC).", "VASP, r²SCAN single point with band energies (8 atoms, 240 k-points, bands at 137 k-points, spin-polarised): 13 min on 16 vCPUs (Intel Xeon).", "Together these used 100 vCPU-hours."]}}